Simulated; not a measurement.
{"formula": "Ca2CrZrO6", "space_group": "P2_1/c", "property": "band gap", "method": {"name": "HSE06, without phonons or spin–orbit coupling", "program": "dft", "known_error": "In our tests on 44 magnetic insulators of 3d metals, HSE06 missed the measured gap, mostly an edge of absorption, by 0.7 eV on average, and was usually too wide."}, "notes": ["The least direct gap is taken within one spin.", "HSE06's band edges were sought on its k-mesh, at points where the ground state's bands lie at or near their edges, and where its own levels pointed to a narrower gap. So a place that symmetry doesn't fix is usually taken from those bands, and is only rough.", "Coordinates of k are in the reciprocal axes of the conventional cell.", "The remaining notes are on the crystal's structure and ground state.", "r²SCAN+U can choose the wrong magnetic order, or give one to a crystal that really has none."], "structure": {"cell": {"a": 5.437, "b": 5.587, "c": 9.401, "beta": 124.96}, "sites": [["Ca", "4e", 0.2365, 0.0479, 0.7489], ["Cr", "2a", 0, 0, 0], ["Zr", "2d", 0.5, 0, 0.5], ["O", "4e", 0.1503, 0.2136, 0.451], ["O", "4e", 0.2357, 0.6966, 0.4553], ["O", "4e", 0.3252, 0.0259, 0.2371]], "relaxed_in": "r²SCAN+U (U = 1 eV on Cr)", "starting_structure": "a calculated one from the Alexandria database"}, "values": {"band_gap_eV": 2.31, "gap_type": "indirect", "valence_top_at": "near k = (0.46, 0.48, −0.27)", "conduction_bottom_at": "Γ", "least_direct_gap_eV": 2.54, "least_direct_gap_at": "zone-boundary point k = (0.5, 0.5, −0.5)", "sizes_of_the_largest_moments_within_atomic_spheres_μB": {"Cr": 1.7}}, "ground_state": {"method": "r²SCAN+U", "program": "dft", "energy_above_hull_meV_per_atom": 43, "band_gap_eV": 0.78, "magnetic_order": "ferromagnetic"}, "notes_on_the_results": {"notes": ["Both edges belong to the majority spin."]}, "run_times": {"this_property": ["HSE06 single point with band energies (20 atoms, 36 k-points, bands at 9 k-points, spin-polarised): 94 s on 16 vCPUs (AMD EPYC)."]}}